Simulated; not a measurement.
{"material": "amorphous SiO₂/largely crystalline HfO₂ with an oxide layer of 75% Dy and 25% Zr", "family": "dipole layers between amorphous silica and largely crystalline hafnia", "design": {"dopant": "Dy", "codopant": "Zr", "share": 25}, "added_cations_1e14_per_cm2": {"Dy": 5.44, "Zr": 1.81}, "method": "Learned potentials made this structure. NEP89 quenched the two films, and PET-MAD relaxed them, and then, with every mass set to 25 u, melted the middle of the stack at 5000 K, held it at 3200 K for 4.5 ps, cooled it to 1400 K in 9 ps and then to 100 K, and relaxed it. r²SCAN in our DFT code at 500 eV (PAW, Γ point, dipole correction) then relaxed it for up to 12 steps, towards 0.12 eV/Å. Atoms tagged 0 stayed where the potentials put them, and those tagged 2 moved as one body. The undoped stacks' and crystalline oxides' values were calculated beforehand in our DFT code, with the same PAW files. A threshold shift is the vacuum step of a blank, which is the same stack with a layer of HfO₂, less this stack's. The learned potential is poor for open 4f shells, so it melted Y in place of Dy, and only the DFT relaxation tells the two apart. There Dy is trivalent, with its 4f electrons held in the core, so their levels are left out of the gap.", "check_against_measurements": "This method missed its check: for six elements, differences between mean shifts were 0.32 V off, where 0.25 was allowed and predicting no change gives 0.44. That supports a large change's direction, and not its size. The other quantities are unchecked. Measured with Dy alone, in other stacks: about −0.25 V from a 1 nm cap, of which an unknown share reached the interface (Van Elshocht et al., Journal of Vacuum Science and Technology B 27, 209, 2009). No measured shift was compared for Zr.", "limits": "There is no silicon channel, gate metal or fixed charge, and the layer was put at the interface by hand. The potentials have no explicit long-range electrostatics. PET-MAD's energies favour large dipoles more than r²SCAN's do, so it probably exaggerates differences between layers. The slab's free faces can set its gap. The melt's height is fixed by an assumed volume for each oxide, which the added thickness mostly repeats.", "note": "This is one small glass. Its step scatters from glass to glass by 0.6 to 1.2 V, depending on the layer, so only the mean of many is a prediction. A state's shares are as our DFT code divides it among the atoms, and another division would give other shares.", "caution": "Some of these results are doubtful; see the notes after them.", "zero_of_the_shifts": "The blank only adds HfO₂ to HfO₂, which should shift nothing, yet its vacuum step lies 0.26 ± 0.05 V from that of the stack with no layer, for an unknown cause. So the zero of these shifts is unsure by about that much, and those from the blank were mostly more negative than the measured ones.", "threshold_shift_of_all_cells_V": {"mean": -0.361, "standard_error": 0.074, "cells": 127, "mean_from_the_stack_with_no_layer": -0.1}, "r2SCAN": {"vacuum_step_hafnia_less_silica_eV": 0.415, "slab_gap_eV": 3.552, "highest_filled_state_shares": {"Si": 0.0, "O": 0.96, "Hf": 0.04, "Zr": 0.0, "Dy": 0.0}, "lowest_empty_state_shares": {"Si": 0.1, "O": 0.6, "Hf": 0.06, "Zr": 0.04, "Dy": 0.19}, "threshold_shift_V": -1.267, "largest_force_left_eV_per_angstrom": 0.102, "dopants": {"Dy": {"effective_coordination_number": 5.47, "oxygen_bond_angstrom": 2.278, "share_of_its_oxygens_on_Si": 0.24, "share_of_its_oxygens_on_Hf": 0.76}, "Zr": {"effective_coordination_number": 4.33, "oxygen_bond_angstrom": 2.018, "share_of_its_oxygens_on_Si": 0.38, "share_of_its_oxygens_on_Hf": 0.25}}, "Si_O_Si_bridges": 42, "oxygens_on_one_Si": 11, "O_O_bonds": 0}, "structure_from_the_learned_potentials": {"cell_angstrom": [10.5, 10.5, 29.0], "elements": "Si O Si O O O O O O Si O O O O Si Si O Si O Si O O O O Si O Si Si O O Si O O Si Si Si O O O Si O Si O O O Si Si Si Si O O O O O O O O O O O Si Si O O Si O O Si O O O O O O O Hf Hf O O Hf O O O Hf O O Hf O Hf O O Hf O Hf O O Hf Hf O O Hf O O Hf O O O O Hf Hf Hf O O O O O Hf O Hf O O O O O O O O Hf Hf O O O Hf Hf Hf O O O O O O Hf Hf O O O Zr Zr O O O Dy Dy O Dy O O Dy O O O Dy Dy O O", "tags": "000101000011010100011110011110011111011001010010000110010001110111100011112121111121212121212111112212112121222211122122222112111221221212221222111111111111111111111", "positions_angstrom": [[9.522, 5.212, 6.389], [1.116, 10.161, 7.599], [8.882, 2.516, 6.382], [2.523, 9.186, 11.812], [2.77, 6.05, 5.556], [6.933, 0.351, 12.768], [8.828, 3.955, 5.605], [6.67, 3.954, 8.955], [2.35, 8.626, 5.674], [1.227, 9.735, 6.01], [0.218, 8.372, 12.976], [8.082, 5.117, 12.389], [7.623, 1.512, 6.115], [4.466, 8.339, 10.007], [9.323, 7.994, 6.328], [3.402, 4.496, 9.149], [2.025, 3.406, 5.294], [4.542, 7.228, 8.839], [2.175, 1.933, 7.344], [2.983, 0.15, 11.196], [8.713, 1.004, 10.524], [0.568, 1.652, 9.457], [2.523, 1.356, 12.108], [5.944, 7.46, 8.021], [6.15, 8.318, 6.641], [4.658, 0.012, 11.482], [9.173, 5.244, 11.23], [9.805, 7.711, 9.466], [2.768, 0.347, 9.599], [8.635, 5.38, 7.756], [1.447, 2.0, 5.887], [6.605, 9.88, 10.102], [6.102, 2.151, 10.902], [10.379, 8.98, 14.49], [10.297, 1.25, 10.823], [1.796, 5.194, 11.718], [1.71, 0.561, 5.166], [4.219, 3.127, 9.421], [4.724, 5.966, 13.883], [3.375, 7.465, 6.124], [9.518, 6.581, 5.546], [5.701, 1.273, 12.211], [7.717, 8.217, 6.221], [4.396, 5.754, 9.444], [3.365, 7.484, 7.75], [2.111, 4.739, 6.27], [0.918, 8.809, 11.588], [8.258, 4.146, 8.732], [6.875, 0.624, 7.281], [3.033, 4.495, 7.566], [9.944, 7.774, 7.834], [10.179, 7.682, 15.476], [10.364, 2.144, 12.188], [5.924, 9.937, 6.733], [8.842, 2.826, 7.98], [8.989, 8.972, 10.014], [4.935, 7.755, 5.669], [0.576, 4.932, 6.768], [10.242, 9.147, 5.64], [0.728, 7.885, 10.266], [8.109, 10.238, 9.708], [5.764, 2.678, 9.391], [5.98, 1.523, 8.273], [9.024, 6.505, 10.191], [5.527, 9.086, 10.948], [8.999, 4.027, 10.161], [1.113, 9.924, 14.949], [1.67, 0.915, 8.497], [10.326, 1.927, 6.01], [8.086, 10.448, 8.126], [2.207, 4.563, 10.249], [2.491, 6.604, 11.972], [8.188, 8.384, 17.611], [6.303, 10.222, 15.61], [1.475, 4.723, 23.829], [1.6, 2.427, 13.488], [8.48, 6.168, 22.299], [0.4, 10.31, 11.257], [10.208, 0.074, 17.294], [10.198, 0.807, 19.176], [2.524, 7.05, 15.0], [1.496, 0.799, 20.085], [6.723, 2.332, 21.823], [10.4, 7.394, 19.5], [1.468, 2.279, 23.766], [8.388, 4.721, 15.693], [3.223, 3.575, 23.405], [9.616, 9.274, 19.648], [6.725, 3.582, 23.41], [8.569, 2.377, 17.814], [4.978, 9.973, 23.826], [3.096, 5.4, 19.363], [10.222, 7.575, 21.808], [3.139, 1.593, 19.226], [8.469, 6.606, 20.044], [0.112, 2.123, 14.973], [6.712, 1.864, 19.53], [6.993, 3.596, 16.968], [6.728, 10.302, 22.012], [8.48, 9.98, 23.823], [6.672, 5.848, 19.434], [3.228, 5.046, 22.014], [4.899, 1.161, 20.116], [7.5, 8.83, 19.518], [10.224, 10.301, 22.002], [5.869, 1.979, 17.538], [3.222, 2.325, 21.818], [3.151, 3.508, 19.036], [4.978, 0.916, 22.303], [10.228, 8.829, 23.392], [1.475, 0.913, 22.291], [10.216, 2.329, 21.812], [1.268, 4.844, 15.889], [6.05, 7.696, 19.079], [1.198, 8.027, 18.158], [8.476, 2.287, 23.775], [4.978, 6.164, 22.302], [6.947, 5.715, 17.451], [3.229, 8.827, 23.396], [6.738, 7.58, 21.817], [3.231, 7.573, 21.813], [3.23, 10.298, 22.005], [4.972, 4.725, 23.834], [3.073, 5.93, 17.464], [10.04, 6.033, 17.671], [1.477, 7.532, 23.761], [4.837, 5.734, 20.203], [1.378, 0.901, 16.377], [8.429, 6.795, 16.492], [8.487, 7.536, 23.774], [6.727, 5.053, 22.02], [6.729, 3.825, 19.106], [8.476, 0.92, 22.297], [1.477, 6.159, 22.295], [1.299, 6.796, 16.625], [4.97, 2.282, 23.779], [4.557, 9.13, 14.106], [4.983, 7.533, 23.772], [8.477, 4.73, 23.83], [10.226, 5.046, 22.009], [2.725, 2.189, 15.127], [6.733, 8.83, 23.402], [10.223, 3.576, 23.401], [1.478, 9.973, 23.816], [5.429, 3.907, 15.655], [0.184, 5.243, 11.803], [6.543, 9.054, 14.074], [3.594, 7.522, 13.44], [8.52, 1.209, 20.226], [6.956, 10.48, 18.687], [3.146, 0.757, 17.372], [10.205, 3.729, 16.761], [4.906, 1.476, 15.62], [7.295, 7.266, 14.814], [7.996, 0.316, 16.798], [7.557, 2.138, 15.325], [8.965, 9.863, 14.462], [8.728, 1.485, 13.738], [0.88, 2.211, 17.906], [5.037, 2.04, 13.402], [2.225, 4.215, 12.998], [3.418, 4.847, 15.376], [6.78, 5.207, 14.074], [5.982, 8.181, 12.154], [1.385, 6.108, 20.138]]}, "structure_after_r2SCAN": {"cell_angstrom": [10.5, 10.5, 29.0], "elements": "Si O Si O O O O O O Si O O O O Si Si O Si O Si O O O O Si O Si Si O O Si O O Si Si Si O O O Si O Si O O O Si Si Si Si O O O O O O O O O O O Si Si O O Si O O Si O O O O O O O Hf Hf O O Hf O O O Hf O O Hf O Hf O O Hf O Hf O O Hf Hf O O Hf O O Hf O O O O Hf Hf Hf O O O O O Hf O Hf O O O O O O O O Hf Hf O O O Hf Hf Hf O O O O O O Hf Hf O O O Zr Zr O O O Dy Dy O Dy O O Dy O O O Dy Dy O O", "tags": "000101000011010100011110011110011111011001010010000110010001110111100011112121111121212121212111112212112121222211122122222112111221221212221222111111111111111111111", "positions_angstrom": [[9.522, 5.212, 6.389], [1.116, 10.161, 7.599], [8.882, 2.516, 6.382], [2.56, 9.269, 11.778], [2.77, 6.05, 5.556], [6.931, 0.388, 12.69], [8.828, 3.955, 5.605], [6.67, 3.954, 8.955], [2.35, 8.626, 5.674], [1.227, 9.735, 6.01], [0.19, 8.472, 12.846], [8.116, 5.094, 12.312], [7.623, 1.512, 6.115], [4.445, 8.384, 9.955], [9.323, 7.994, 6.328], [3.407, 4.508, 9.144], [2.025, 3.406, 5.294], [4.542, 7.228, 8.839], [2.175, 1.933, 7.344], [2.981, 0.241, 11.168], [8.729, 1.014, 10.513], [0.558, 1.706, 9.381], [2.542, 1.474, 12.034], [5.944, 7.46, 8.021], [6.15, 8.318, 6.641], [4.66, 0.084, 11.404], [9.231, 5.249, 11.199], [9.838, 7.742, 9.461], [2.796, 0.391, 9.561], [8.635, 5.38, 7.756], [1.447, 2.0, 5.887], [6.612, 9.885, 10.068], [6.148, 2.179, 10.862], [10.425, 9.141, 14.347], [10.318, 1.303, 10.76], [1.836, 5.29, 11.67], [1.71, 0.561, 5.166], [4.217, 3.136, 9.414], [4.763, 6.055, 13.685], [3.375, 7.465, 6.124], [9.518, 6.581, 5.546], [5.704, 1.314, 12.16], [7.717, 8.217, 6.221], [4.418, 5.755, 9.44], [3.365, 7.484, 7.75], [2.111, 4.739, 6.27], [0.969, 8.869, 11.505], [8.258, 4.146, 8.732], [6.875, 0.624, 7.281], [3.033, 4.495, 7.566], [9.944, 7.774, 7.834], [10.268, 7.837, 15.316], [10.4, 2.233, 12.08], [5.924, 9.937, 6.733], [8.842, 2.826, 7.98], [8.998, 8.981, 10.026], [4.935, 7.755, 5.669], [0.576, 4.932, 6.768], [10.242, 9.147, 5.64], [0.786, 7.959, 10.174], [8.121, 10.245, 9.711], [5.76, 2.687, 9.376], [5.98, 1.523, 8.273], [9.094, 6.52, 10.178], [5.496, 9.141, 10.899], [9.052, 4.04, 10.124], [1.153, 10.125, 14.712], [1.67, 0.915, 8.497], [10.326, 1.927, 6.01], [8.086, 10.448, 8.126], [2.196, 4.616, 10.205], [2.48, 6.729, 11.844], [8.332, 8.518, 17.427], [6.359, 10.315, 15.561], [1.684, 4.939, 23.557], [1.611, 2.566, 13.402], [8.689, 6.384, 22.027], [0.491, 10.382, 11.135], [10.351, 0.17, 17.134], [10.416, 0.862, 19.039], [2.582, 7.169, 14.787], [1.744, 0.938, 19.845], [6.932, 2.549, 21.551], [10.546, 7.536, 19.25], [1.678, 2.496, 23.494], [8.467, 4.83, 15.508], [3.433, 3.792, 23.133], [9.742, 9.409, 19.446], [6.934, 3.798, 23.137], [8.57, 2.499, 17.528], [5.187, 10.19, 23.553], [3.256, 5.545, 19.133], [10.431, 7.791, 21.536], [3.385, 1.747, 19.01], [8.625, 6.783, 19.8], [0.116, 2.254, 14.838], [6.922, 2.059, 19.308], [7.045, 3.743, 16.763], [6.937, 10.518, 21.74], [8.69, 10.196, 23.551], [6.832, 6.026, 19.178], [3.437, 5.262, 21.741], [5.119, 1.326, 19.901], [7.624, 8.996, 19.392], [10.434, 10.518, 21.73], [5.854, 2.202, 17.429], [3.432, 2.541, 21.545], [3.287, 3.656, 18.782], [5.187, 1.133, 22.031], [10.437, 9.045, 23.119], [1.685, 1.13, 22.018], [10.426, 2.545, 21.54], [1.315, 4.944, 15.658], [6.202, 7.885, 18.861], [1.314, 8.177, 17.896], [8.685, 2.503, 23.503], [5.187, 6.381, 22.03], [7.001, 5.887, 17.193], [3.439, 9.044, 23.123], [6.947, 7.797, 21.545], [3.441, 7.79, 21.541], [3.439, 10.514, 21.733], [5.181, 4.942, 23.561], [3.164, 6.026, 17.22], [10.143, 6.151, 17.472], [1.687, 7.748, 23.489], [5.01, 5.895, 19.924], [1.459, 1.055, 16.223], [8.536, 6.945, 16.31], [8.697, 7.753, 23.502], [6.936, 5.269, 21.748], [6.957, 4.019, 18.889], [8.685, 1.137, 22.025], [1.686, 6.376, 22.023], [1.402, 6.888, 16.409], [5.18, 2.499, 23.507], [4.575, 9.262, 14.039], [5.192, 7.749, 23.5], [8.686, 4.947, 23.558], [10.436, 5.263, 21.737], [2.772, 2.368, 14.989], [6.942, 9.046, 23.129], [10.433, 3.793, 23.129], [1.688, 10.19, 23.544], [5.49, 4.037, 15.443], [0.225, 5.26, 11.804], [6.558, 9.178, 14.032], [3.686, 7.647, 13.274], [8.742, 1.415, 19.968], [7.126, 10.647, 18.506], [3.259, 0.895, 17.16], [10.254, 3.871, 16.602], [4.964, 1.579, 15.539], [7.381, 7.393, 14.642], [8.159, 0.416, 16.638], [7.51, 2.225, 15.141], [9.003, 10.007, 14.347], [8.733, 1.607, 13.602], [0.933, 2.345, 17.712], [5.004, 2.086, 13.311], [2.337, 4.331, 12.914], [3.463, 4.919, 15.141], [6.81, 5.346, 13.969], [5.895, 8.226, 12.115], [1.563, 6.284, 19.873]]}, "notes_on_the_results": {"known_limit": "Where our DFT code holds a lanthanide's 4f shell in the core, it uses pslibrary's PAW files with an added f projector. That projector was set by agreement with VASP, so a repeat in VASP isn't wholly independent. "}, "run_times": ["melt and quench of 2 cells with the learned potential PET-MAD, 64 runs (165 atoms): 3,005 to 5,240 s each on 4 vCPUs (AMD EPYC).", "r²SCAN relaxation in our DFT code, 128 runs (165 atoms): 149 to 958 s each on 16 vCPUs (AMD EPYC, Intel Xeon).", "HSE06 single point in our DFT code, 4 runs (165 atoms): 611 to 1,019 s each on 16 vCPUs (AMD EPYC, Intel Xeon)."]}